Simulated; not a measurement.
{"material": "amorphous Zr₀.₈Si₀.₂O₂ on monolayer WS₂", "family": "amorphous insulators on monolayer channels", "design": {"channel": "WS2", "host": "Zr", "guest": "Si", "share": 0.2, "nitrogen": 0}, "what": "one cell of amorphous Zr₀.₈Si₀.₂O₂", "formula": "Zr28O70Si7", "method": "Quenched from the melt with the learned potential PET-MAD, which also gave the vibrations, and relaxed with its cell in r²SCAN (our DFT code). The gap with vibrations is from one snapshot, so its difference from the gap at rest is noisy. A gap is at Γ. It passes over one filled level for every 20 anions, and up to as many empty ones that are spread over fewer than ten atoms. The optical permittivity is from r²SCAN in VASP.", "check_against_measurements": {"summary": "This method failed its check, against 20 barriers for holes by photoemission on MoS₂ and WS₂ of one or more layers. A change of insulator was 1.31 eV off (root mean square), where 0.5 was allowed and predicting no change gives 1.28. The values were 1.0 eV off, and the worst, one each of TiO₂ and ZnO, 2.5 eV. Three changes of channel on silica were 0.95 eV off, against 0.57. Six conduction edges by internal photoemission were from 0.4 eV too low to 1.4 eV too high. These figures are from before hydrogen was tethered to the anions in the melt. The channel's gap, which the barrier for electrons subtracts, is unchecked, as are the density, the permittivity and the bonds.", "properties": {}}, "caveats": ["By our own rule, a cell is partly crystallised if its cations' strongest Bragg peak is over half a perfect crystal's. Glassy ones have 0.15 to 0.4 of it, and some lie between.", "The hybrid's gaps of these glasses can miss those of real films by about 2 eV either way. Silica's is 9.9 eV against a measured 8.9 (Afanas'ev and Stesmans, 2000)."], "quench_ps": 13.8, "partly_crystallised": false, "density_g_cm3": 4.387, "optical_permittivity_zz": 3.693, "gap_ev": {"r2scan": 4.369, "hse06": 5.448, "dielectric_dependent_pbe0": 6.413, "dielectric_dependent_pbe0_with_vibrations": 6.152}, "cations": {"Si": {"anions_around": 4.0, "median_bond_angstrom": 1.624}, "Zr": {"anions_around": 6.143, "median_bond_angstrom": 2.127}}, "largest_force_left_ev_angstrom": 0.024, "structure_from_learned_potential": {"lattice_angstrom": [[11.348, 0.0, 0.0], [0.0, 11.348, 0.0], [0.0, 0.0, 11.348]], "sites_fractional": [["O", 0.9709, 0.7489, 0.5928], ["Si", 0.1512, 0.1959, 0.3108], ["Zr", 0.7075, 0.9939, 0.1991], ["O", 0.2705, 0.0132, 0.0231], ["Zr", 0.5864, 0.5833, 0.4559], ["Zr", 0.159, 0.8389, 0.4007], ["O", 0.0403, 0.5376, 0.0403], ["O", 0.2642, 0.1897, 0.6482], ["O", 0.3809, 0.4034, 0.7549], ["O", 0.6408, 0.7052, 0.5822], ["O", 0.2212, 0.3015, 0.9901], ["O", 0.337, 0.6968, 0.7481], ["O", 0.8649, 0.1053, 0.8117], ["Zr", 0.9302, 0.5965, 0.4723], ["O", 0.0598, 0.2029, 0.4197], ["Zr", 0.8197, 0.7304, 0.0611], ["Si", 0.0912, 0.7399, 0.6653], ["Zr", 0.011, 0.0042, 0.7883], ["Si", 0.4355, 0.7455, 0.2922], ["Zr", 0.2784, 0.5336, 0.673], ["O", 0.1211, 0.8553, 0.745], ["O", 0.1046, 0.6163, 0.7337], ["O", 0.1298, 0.1388, 0.8391], ["O", 0.413, 0.1536, 0.9175], ["O", 0.6083, 0.24, 0.3343], ["Zr", 0.5719, 0.2127, 0.9933], ["Zr", 0.5178, 0.6993, 0.7338], ["O", 0.9841, 0.0312, 0.6175], ["O", 0.2539, 0.4841, 0.508], ["Zr", 0.289, 0.4764, 0.3402], ["O", 0.111, 0.1056, 0.2051], ["O", 0.65, 0.8289, 0.766], ["O", 0.2059, 0.5439, 0.1946], ["O", 0.4684, 0.8416, 0.6159], ["O", 0.6838, 0.2709, 0.6624], ["Zr", 0.7994, 0.7379, 0.6955], ["O", 0.6255, 0.5554, 0.7563], ["Zr", 0.7227, 0.9916, 0.7756], ["Zr", 0.699, 0.5232, 0.914], ["O", 0.0149, 0.0102, 0.9972], ["O", 0.8966, 0.6357, 0.2057], ["O", 0.2784, 0.1581, 0.3585], ["O", 0.1553, 0.4044, 0.7599], ["Zr", 0.7831, 0.264, 0.8075], ["Zr", 0.2608, 0.2683, 0.7983], ["O", 0.2523, 0.9639, 0.5231], ["O", 0.6922, 0.0358, 0.61], ["O", 0.8463, 0.4311, 0.8583], ["O", 0.9984, 0.2635, 0.064], ["Zr", 0.1419, 0.1312, 0.0182], ["O", 0.7914, 0.8557, 0.5422], ["O", 0.991, 0.7808, 0.0542], ["O", 0.6121, 0.4731, 0.2915], ["O", 0.9237, 0.3054, 0.6813], ["O", 0.8737, 0.8802, 0.7862], ["Zr", 0.1224, 0.4022, 0.0944], ["O", 0.0661, 0.675, 0.3709], ["Zr", 0.3503, 0.1264, 0.5115], ["Zr", 0.6311, 0.1819, 0.5022], ["O", 0.4204, 0.6082, 0.3414], ["O", 0.4773, 0.2565, 0.5647], ["O", 0.8211, 0.1817, 0.4729], ["Zr", 0.0686, 0.6669, 0.1746], ["O", 0.0057, 0.9443, 0.3706], ["O", 0.3221, 0.8147, 0.3395], ["O", 0.3377, 0.9762, 0.7966], ["O", 0.8405, 0.8739, 0.1864], ["O", 0.7229, 0.572, 0.0847], ["O", 0.4124, 0.3642, 0.3123], ["O", 0.7062, 0.9938, 0.3743], ["Si", 0.5454, 0.3455, 0.2634], ["Zr", 0.9817, 0.4678, 0.7336], ["Zr", 0.9452, 0.3066, 0.4978], ["O", 0.7683, 0.2379, 0.9973], ["O", 0.5439, 0.3308, 0.122], ["O", 0.8259, 0.3425, 0.1889], ["O", 0.4554, 0.7556, 0.1498], ["O", 0.6167, 0.3588, 0.8673], ["O", 0.4717, 0.9109, 0.9682], ["O", 0.1634, 0.3331, 0.2625], ["O", 0.6411, 0.1209, 0.8509], ["O", 0.8558, 0.5736, 0.649], ["O", 0.025, 0.4657, 0.5567], ["Zr", 0.3029, 0.8687, 0.666], ["Si", 0.5278, 0.7928, 0.0289], ["Si", 0.8612, 0.2348, 0.1054], ["Zr", 0.7833, 0.4996, 0.2494], ["O", 0.5564, 0.783, 0.3631], ["O", 0.5928, 0.084, 0.1093], ["O", 0.6604, 0.8351, 0.0747], ["O", 0.632, 0.4347, 0.522], ["O", 0.7639, 0.6139, 0.401], ["O", 0.1319, 0.8335, 0.217], ["Zr", 0.8793, 0.0038, 0.4843], ["Si", 0.3766, 0.011, 0.9289], ["O", 0.1959, 0.7423, 0.5642], ["O", 0.8027, 0.6724, 0.8863], ["Zr", 0.5496, 0.3967, 0.6761], ["O", 0.5055, 0.0414, 0.4843], ["Zr", 0.0004, 0.9437, 0.1656], ["Zr", 0.6129, 0.8854, 0.5058], ["O", 0.8519, 0.1038, 0.1699], ["O", 0.458, 0.5621, 0.606], ["O", 0.9012, 0.4369, 0.3815], ["O", 0.5374, 0.6874, 0.9314]]}, "structure_after_r2scan": {"lattice_angstrom": [[11.594, -0.126, -0.078], [-0.126, 11.427, -0.018], [-0.078, -0.018, 11.06]], "sites_fractional": [["O", 0.9702, 0.748, 0.5983], ["Si", 0.1521, 0.1969, 0.315], ["Zr", 0.7076, 0.9936, 0.1976], ["O", 0.2718, 0.0244, 0.0251], ["Zr", 0.5858, 0.5842, 0.4528], ["Zr", 0.1581, 0.8404, 0.3996], ["O", 0.0436, 0.5387, 0.0288], ["O", 0.2689, 0.1897, 0.6468], ["O", 0.3818, 0.4015, 0.7546], ["O", 0.6413, 0.7033, 0.5831], ["O", 0.2179, 0.3025, 0.9916], ["O", 0.3377, 0.6935, 0.7457], ["O", 0.8696, 0.1042, 0.8137], ["Zr", 0.9286, 0.5976, 0.4728], ["O", 0.061, 0.2076, 0.4231], ["Zr", 0.8115, 0.7307, 0.0651], ["Si", 0.0903, 0.74, 0.6707], ["Zr", 0.0132, 0.001, 0.7918], ["Si", 0.4313, 0.745, 0.2938], ["Zr", 0.2811, 0.5318, 0.6735], ["O", 0.1232, 0.8555, 0.7513], ["O", 0.1069, 0.617, 0.7391], ["O", 0.1319, 0.1371, 0.8383], ["O", 0.4159, 0.1592, 0.9131], ["O", 0.6054, 0.2429, 0.3352], ["Zr", 0.5767, 0.2129, 0.9873], ["Zr", 0.518, 0.6974, 0.7358], ["O", 0.9833, 0.0282, 0.6174], ["O", 0.2519, 0.4834, 0.5046], ["Zr", 0.2912, 0.4744, 0.3355], ["O", 0.1083, 0.1043, 0.2095], ["O", 0.6532, 0.8293, 0.7633], ["O", 0.1967, 0.545, 0.1974], ["O", 0.4687, 0.8391, 0.6198], ["O", 0.6891, 0.2723, 0.6544], ["Zr", 0.8001, 0.7368, 0.6962], ["O", 0.6214, 0.5551, 0.7646], ["Zr", 0.7286, 0.9888, 0.7819], ["Zr", 0.7114, 0.5124, 0.9109], ["O", 0.0179, 0.0088, 0.9973], ["O", 0.8959, 0.6269, 0.1994], ["O", 0.2772, 0.1593, 0.3619], ["O", 0.1588, 0.405, 0.7585], ["Zr", 0.7896, 0.2594, 0.8014], ["Zr", 0.2615, 0.2708, 0.7989], ["O", 0.2574, 0.9603, 0.5218], ["O", 0.7032, 0.0331, 0.6113], ["O", 0.8538, 0.4271, 0.8596], ["O", 0.9969, 0.2634, 0.0646], ["Zr", 0.1418, 0.1328, 0.0221], ["O", 0.7919, 0.8527, 0.5397], ["O", 0.979, 0.7814, 0.0537], ["O", 0.61, 0.4721, 0.2897], ["O", 0.9288, 0.3054, 0.6818], ["O", 0.8749, 0.8788, 0.7915], ["Zr", 0.1183, 0.4039, 0.0907], ["O", 0.0583, 0.6795, 0.3685], ["Zr", 0.3563, 0.1236, 0.5141], ["Zr", 0.6357, 0.1753, 0.5007], ["O", 0.4222, 0.6056, 0.3345], ["O", 0.4832, 0.2525, 0.5651], ["O", 0.824, 0.1785, 0.4692], ["Zr", 0.0634, 0.6673, 0.1699], ["O", 0.0053, 0.9431, 0.3704], ["O", 0.3164, 0.8035, 0.3417], ["O", 0.336, 0.9782, 0.795], ["O", 0.8369, 0.8733, 0.1911], ["O", 0.7162, 0.5705, 0.0833], ["O", 0.4123, 0.3631, 0.3095], ["O", 0.7018, 0.996, 0.3759], ["Si", 0.5421, 0.3455, 0.2614], ["Zr", 0.988, 0.4699, 0.737], ["Zr", 0.9441, 0.3066, 0.4961], ["O", 0.7713, 0.2379, 0.9937], ["O", 0.5436, 0.3307, 0.1164], ["O", 0.825, 0.3397, 0.1898], ["O", 0.4512, 0.7648, 0.1499], ["O", 0.6237, 0.3541, 0.8605], ["O", 0.47, 0.9275, 0.9756], ["O", 0.1666, 0.3311, 0.2606], ["O", 0.645, 0.1203, 0.8441], ["O", 0.8579, 0.573, 0.6544], ["O", 0.0239, 0.4703, 0.5569], ["Zr", 0.3053, 0.8626, 0.667], ["Si", 0.5214, 0.806, 0.0288], ["Si", 0.8623, 0.2334, 0.1055], ["Zr", 0.7793, 0.4954, 0.2493], ["O", 0.5497, 0.7844, 0.3679], ["O", 0.6012, 0.0885, 0.1076], ["O", 0.6557, 0.8404, 0.0735], ["O", 0.6322, 0.4418, 0.5256], ["O", 0.7633, 0.6129, 0.3986], ["O", 0.1289, 0.8351, 0.2124], ["Zr", 0.878, 0.0014, 0.483], ["Si", 0.3749, 0.0197, 0.9291], ["O", 0.1897, 0.7438, 0.5652], ["O", 0.7993, 0.6721, 0.8877], ["Zr", 0.5499, 0.393, 0.6749], ["O", 0.5092, 0.0377, 0.4919], ["Zr", 0.9961, 0.942, 0.1684], ["Zr", 0.6136, 0.8844, 0.5133], ["O", 0.8531, 0.1021, 0.1686], ["O", 0.4577, 0.5599, 0.6046], ["O", 0.8958, 0.4378, 0.3832], ["O", 0.5206, 0.7067, 0.926]]}, "run_times": ["r²SCAN and HSE06 on the channel in our DFT code, 2 runs (3 to 12 atoms): 22 to 28 s each on 16 vCPUs (AMD EPYC, Intel Xeon).", "melt, quench and vibrations of the glass with PET-MAD, 6 runs (105 atoms): 1,976 to 2,163 s each on 4 vCPUs (AMD EPYC).", "r²SCAN relaxation of the glass in our DFT code, 6 runs (105 atoms): 172 to 545 s each on 16 vCPUs (AMD EPYC, Intel Xeon).", "levels of the glass in our DFT code, once with HSE06 and twice with dielectric-dependent PBE0, 6 runs (105 atoms): 219 to 463 s each on 16 vCPUs (AMD EPYC, Intel Xeon).", "melt and quench of the film with PET-MAD, 16 runs (132 atoms): 818 to 2,270 s each on 4 vCPUs (AMD EPYC, Intel Xeon).", "relaxation of the sheet on the film with PET-MAD and D3, 16 runs (168 atoms): 542 to 811 s each on 4 vCPUs (AMD EPYC).", "r²SCAN+rVV10 relaxation of the stack in our DFT code, 16 runs (168 atoms): 67 to 172 s each on 16 vCPUs (AMD EPYC, Intel Xeon)."]}